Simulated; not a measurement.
{"material": "amorphous Si₉₀Li₁₀ oxide", "nominal_atomic_percent": {"Li": 3.51, "O": 64.91, "Si": 31.58}, "how_its_cells_were_made": "The learned potential PET-MAD-S 1.6 cooled 6 melts of about 101 atoms (starting temperature 4400 to 4500 K) at 120 K/ps, with its pressure corrected to DFT's, to 45% of their starting temperature, and then to 300 K in a few ps. VASP, in r²SCAN+rVV10 without spin, then relaxed each glass's atoms and volume at 0 K. Springs kept the hot anions from pairing. So fast a quench leaves more disorder than a real glass has, and the composition may really crystallise or unmix.", "cell": "Number 6 of 6. One cell's values scatter about the glass's.", "atoms_in_the_cell": {"Li": 4, "O": 66, "Si": 32}, "structure": {"method": "A learned potential's quench, last relaxed in r²SCAN+rVV10 by our DFT code.", "cubic_cell_side_angstrom": 11.166, "positions_angstrom": {"Li": [[8.24, 1.93, 9.96], [8.75, 10.76, 10.52], [8.44, 5.3, 9.59], [10.45, 4.43, 10.55]], "O": [[0.32, 9.37, 6.21], [7.05, 0.7, 5.04], [2.15, 4.09, 3.07], [2.67, 7.35, 6.24], [6.47, 3.35, 1.04], [4.54, 3.03, 2.77], [6.85, 9.92, 3.24], [0.53, 8.38, 0.25], [8.1, 5.3, 1.44], [10.76, 3.24, 3.64], [2.57, 8.1, 1.7], [5.99, 11.05, 7.28], [9.34, 3.0, 5.73], [9.44, 8.73, 10.19], [2.62, 4.14, 0.48], [2.81, 1.86, 4.37], [10.91, 9.85, 3.53], [4.16, 5.99, 1.51], [4.86, 8.8, 6.96], [10.15, 6.14, 9.85], [10.02, 0.93, 10.18], [8.92, 2.78, 1.82], [5.34, 7.63, 10.53], [7.44, 7.48, 2.71], [2.48, 6.6, 10.73], [3.99, 1.23, 9.25], [7.45, 8.97, 6.48], [6.67, 0.92, 10.14], [9.6, 7.45, 1.35], [0.21, 3.52, 1.19], [0.24, 10.93, 8.26], [5.23, 2.14, 6.23], [4.8, 10.28, 10.56], [0.99, 5.97, 1.54], [3.99, 6.95, 8.4], [2.17, 9.26, 4.44], [0.78, 7.08, 4.34], [6.6, 6.08, 8.76], [5.6, 4.56, 6.98], [3.44, 6.98, 3.85], [2.42, 9.27, 7.95], [0.88, 2.86, 5.89], [3.81, 4.08, 5.16], [8.22, 4.31, 7.75], [3.37, 3.3, 7.75], [8.59, 3.74, 10.57], [4.63, 5.15, 10.18], [6.43, 1.22, 2.54], [11.0, 1.07, 2.14], [9.78, 10.08, 1.19], [2.52, 1.05, 6.93], [8.86, 0.34, 3.26], [6.93, 9.21, 0.62], [6.65, 9.19, 9.0], [7.64, 1.84, 7.35], [7.38, 6.32, 6.22], [9.56, 7.58, 5.45], [10.14, 2.34, 8.1], [10.79, 5.14, 5.57], [8.9, 7.43, 7.98], [0.83, 0.42, 5.0], [1.35, 1.93, 9.12], [0.18, 8.22, 8.51], [4.63, 1.49, 0.6], [9.61, 6.0, 3.45], [5.05, 8.39, 2.27]], "Si": [[2.26, 7.65, 4.72], [8.34, 7.62, 6.5], [11.02, 1.2, 8.99], [6.47, 1.16, 6.46], [5.5, 2.25, 1.72], [3.51, 5.44, 0.12], [10.13, 8.66, 0.49], [5.11, 0.75, 10.37], [0.76, 10.0, 4.79], [5.93, 9.14, 10.48], [8.67, 6.54, 2.26], [8.87, 2.86, 7.26], [5.14, 6.48, 9.41], [10.16, 10.91, 2.55], [4.45, 3.52, 6.55], [10.47, 2.6, 2.2], [10.76, 3.56, 5.2], [6.24, 9.48, 7.44], [1.5, 4.42, 1.63], [7.27, 0.28, 3.52], [10.02, 7.55, 9.14], [6.6, 8.75, 2.18], [8.01, 3.77, 0.89], [3.46, 8.12, 7.41], [10.49, 6.48, 4.71], [3.36, 3.28, 3.81], [0.8, 9.5, 7.76], [2.81, 1.86, 8.35], [6.95, 5.28, 7.37], [1.79, 1.55, 5.58], [3.85, 7.36, 2.34], [1.57, 7.28, 0.74]]}}, "density": {"method": "The volume that VASP's r²SCAN+rVV10 gave after the learned potential's quench.", "known_error": "It was 4% from the measured density (root mean square) in 45 oxide glasses and dense films.", "g_per_cm3": 2.36}, "thermal_conductivity": {"method": "Calculated by the harmonic theory of Allen and Feldman, in r²SCAN+rVV10 without spin, by our plane-wave PAW DFT code. That relaxed the cell's atoms again at its volume, to 0.003 eV/Å, and found its force constants by perturbation theory, at 500 eV and Γ. They were interpolated to 4×4×4 wavevectors, with the long-ranged forces of the Born charges. A mode's diffusivity sums its couplings to the others by the heat flux, and we gave that sum's delta function a Gaussian's standard deviation of 1.5 meV, which is four spacings of the lower half of the modes. The modes have Bose–Einstein statistics, and the structure is frozen at every temperature. Anharmonicity, the long free paths of sound waves, any electrons' heat and a film's interfaces are left out.", "known_error": "It usually reads low, and it failed its check on films. For about 55 bulk oxide glasses at room temperature, it gave a median 0.8 of the measured value, and 0.65 to 1.1 for eight in ten. About a quarter of those were measured as diffusivities, which we multiplied by our own heat capacities. For 19 oxide and nitride films the median was 0.8 too, but that range was 0.5 to 1.6, and it predicted the changes between one laboratory's films no better than assuming none. In–Zn and In–Ga–Zn oxides read 0.45 to 0.75, and no oxide of Hf or Zr could be checked. Other temperatures are nearly unchecked, and the cold values can be much lower still, as Si₃N₄'s was at 100 K.", "at_300_k_w_per_m_k": 1.07, "along_x_y_and_z_at_300_k_w_per_m_k": [1.15, 1.07, 0.984], "by_temperature_w_per_m_k": {"100 K": 0.517, "150 K": 0.732, "200 K": 0.881, "250 K": 0.988, "300 K": 1.07, "400 K": 1.17, "500 K": 1.24, "600 K": 1.29}}, "dielectric_response": {"method": "Perturbation theory in r²SCAN+rVV10 by our DFT code, on a shifted 2×2×2 mesh, with the ions' part from the harmonic modes at Γ. One soft mode can dominate that part in a cell.", "known_error": "These weren't themselves checked against measurements. In 356 oxide cells both constants were a median 2% above those of a method in VASP, whose static constant erred by about 25% against measured oxides. That one was 1.6 to 1.8 times too high for five of nine films with much La or Zr, and only 0.4 to 0.6 of the four highest measured constants, those of Nb₂O₅, SrTa₂O₆, LaLuO₃ and a bismuth borate.", "electronic_dielectric_constant": 2.26, "static_dielectric_constant": 4.52, "mean_born_charges_e": {"Li": 1.06, "O": -1.63, "Si": 3.24}}, "run_times": ["r²SCAN+rVV10 relaxation, perturbation theory with a field and Allen–Feldman sums in our DFT code (102 atoms): 447 s on 16 vCPUs (AMD EPYC)."]}